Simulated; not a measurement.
{"formula": "Y2CuAl", "space_group": "P4/mmm", "property": "electric field gradients and quadrupole couplings", "method": {"name": "r²SCAN", "program": "dft", "known_error": "In our tests on 74 crystals, 83 quadrupole couplings of various elements lay typically 10% from the measured ones, and within 25% four times in five, though small ones can be far off."}, "notes": ["The gradients are for atoms at rest. Vzz is the tensor's principal value of largest size. A coupling is the size of eQVzz/h, for the isotope's tabulated quadrupole moment Q (Stone, IAEA, INDC(NDS)-0833, 2021)."], "caution": "Some of these results are doubtful; see the notes after them.", "values": {"sites": {"Y": {"Vzz_1e21_V_per_m2": -0.86, "asymmetry": 0.0}, "Cu": {"Vzz_1e21_V_per_m2": 0.34, "asymmetry": 0.0, "Vzz_axis": "along c", "isotope": "63Cu", "quadrupole_coupling_size_MHz": 1.81, "highest_NQR_line_MHz": 0.907}, "Al": {"Vzz_1e21_V_per_m2": -1.7, "asymmetry": 0.0, "isotope": "27Al", "quadrupole_coupling_size_MHz": 6.02, "highest_NQR_line_MHz": 1.81}}}, "structure": {"cell": {"a": 3.48, "c": 7.348}, "sites": [["Y", "2g", 0, 0, 0.2349], ["Cu", "1c", 0.5, 0.5, 0], ["Al", "1d", 0.5, 0.5, 0.5]], "relaxed_in": "r²SCAN", "starting_structure": "a calculated one from the Alexandria database"}, "ground_state": {"method": "r²SCAN", "program": "dft", "energy_above_hull_meV_per_atom": 35, "magnetic_order": "none"}, "notes_on_the_results": {"notes": ["At Cu, a coarser mesh of k-points changes the gradient by 6%.", "By Löwdin's projections, Cu's d orbitals hold 9.70 electrons, and dxy + dx²−y² − (dxz + dyz)/2 − dz² is −0.02, with z along the axis of Vzz. These counts move charge from anions to cations, so they compare only between sites with like neighbours, and to about 0.03 electron. A positive imbalance makes Vzz more positive, but uneven p orbitals, which aren't counted, often outweigh it.", "At Y and Al, a coarser mesh of k-points may change the gradient by up to a quarter, or by 0.04 × 10²¹ V/m² where it is small.", "The remaining notes are on the crystal's structure and ground state.", "Learned potentials relaxed some other structures of this formula and put them higher, and DFT didn't calculate them, so one may still be lower."]}, "run_times": {"this_property": ["r²SCAN single point with electric field gradients (4 atoms, 11,264 k-points): 15 s on 16 vCPUs (AMD EPYC).", "r²SCAN single point with electric field gradients (4 atoms, 4,536 k-points): 23 s on 4 vCPUs (AMD EPYC).", "r²SCAN single point (4 atoms, 2,352 k-points): 19 s on 4 vCPUs (AMD EPYC).", "Together these used 6.8 vCPU-minutes."]}}